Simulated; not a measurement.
{"formula": "BaFeF6", "space_group": "I4/mmm", "property": "electric field gradients and quadrupole couplings", "method": {"name": "r²SCAN+U (U = 2.5 eV on Fe)", "program": "dft", "known_error": "In our tests on 74 crystals, none a known magnet or with a U, 83 quadrupole couplings lay typically 10% from the measured ones, but small ones can be far off, and in four salts with nearly degenerate d orbitals Fe's Mössbauer splittings were mostly 1.6 to 3 times too large."}, "notes": ["The gradients are for atoms at rest. Vzz is the tensor's principal value of largest size. A coupling is the size of eQVzz/h, for the isotope's tabulated quadrupole moment Q (Stone, IAEA, INDC(NDS)-0833, 2021). A site's number counts its element's sites in the structure's order.", "The gradients are those of the magnetic state, whose order, uneven filling of the orbitals or slight distortion can give a site a gradient or an asymmetry that the structure's symmetry forbids. Where it makes a site's atoms differ, the largest is given. An NQR line leaves out the hyperfine field of that order, which would split it.", "The remaining notes are on the crystal's structure and ground state.", "In our tests on five chlorides and bromides, the gap in r²SCAN with a U was up to 1.5 eV too narrow. We have tested no fluoride, whose gap may be several eV too narrow.", "r²SCAN+U can choose the wrong magnetic order, or give one to a crystal that really has none.", "With a U, an order of the d orbitals can distort a crystal far more than it really does."], "caution": "The crystal's structure or ground state is in some doubt; see the notes after the results.", "structure": {"cell": {"a": 6.256, "c": 8.836}, "sites": [["Ba", "2a", 0, 0, 0], ["Fe", "2b", 0, 0, 0.5], ["F", "4e", 0, 0, 0.3002], ["F", "8h", 0.288, 0.288, 0]], "relaxed_in": "r²SCAN+U (U = 2.5 eV on Fe)", "starting_structure": "a calculated one from the Alexandria database"}, "values": {"sites": {"Ba": {"Vzz_1e21_V_per_m2": 9.53, "asymmetry": 0.0, "Vzz_axis": "along c (towards a neighbouring F)", "isotope": "137Ba", "quadrupole_coupling_size_MHz": 54.4, "highest_NQR_line_MHz": 27.2}, "Fe": {"Vzz_1e21_V_per_m2": 9.25, "asymmetry": 0.0}, "F1": {"Vzz_1e21_V_per_m2": 18.5, "asymmetry": 0.0}, "F2": {"Vzz_1e21_V_per_m2": 11.4, "asymmetry": 0.01}}}, "ground_state": {"method": "r²SCAN+U", "program": "dft", "energy_above_hull_meV_per_atom": 95, "magnetic_order": "ferromagnetic", "kind_of_order_is_decided_in_this_method": false}, "notes_on_the_results": {"notes": ["The remaining notes are on the crystal's structure and ground state.", "The crystal's relaxation began in space group Fm-3m with 8 atoms in the primitive cell, and didn't keep that symmetry.", "The crystal lies 95 meV per atom above another structure of this formula, one built by analogy with a form of BaNiF₆, in space group C2/m.", "The magnetic order is undecided, since the lowest states are too close to rank with confidence.", "The electrons with a U may settle in several states, and this is the lowest that a search found in this cell."]}, "run_times": {"this_property": ["r²SCAN+U single point with electric field gradients (8 atoms, 6×6×6 k-mesh, spin-polarised): 33 s on 4 vCPUs (Intel Xeon)."]}}